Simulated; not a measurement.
{"formula": "MgCdMnCl6", "space_group": "P4_2nm", "property": "Bader charges", "method": {"name": "r²SCAN+U (U = 1.7 eV on Mn), with Bader's analysis of the density", "program": "our DFT code", "known_error": "In our tests on over 100 crystals, our DFT code's and VASP's mean charges of an element differed by 0.01 e in the median, and by about 0.3 e at most, in perchlorates, where our DFT code's match a calculation with all the electrons."}, "notes": ["A Bader charge is not an oxidation state: in a salt it's usually smaller, and in an alloy it also counts how the atoms share the space.", "Our own script averages the atoms' charges, and gives any maximum of the density on a bond between two like atoms of a non-metal or metalloid to those atoms.", "The remaining notes are on the crystal's structure and ground state.", "In our tests on five chlorides and bromides, the gap in r²SCAN with a U was up to 1.5 eV too narrow.", "r²SCAN+U can choose the wrong magnetic order, or give one to a crystal that really has none."], "structure": {"cell": {"a": 6.07, "c": 11.439}, "sites": [["Mg", "2a", 0, 0, 0], ["Cd", "2a", 0, 0, 0.3331], ["Mn", "2a", 0, 0, 0.6662], ["Cl", "4c", 0.1904, 0.1904, 0.8351], ["Cl", "4c", 0.1987, 0.1987, 0.1598], ["Cl", "4c", 0.202, 0.202, 0.5045]], "relaxed_in": "r²SCAN+U (U = 1.7 eV on Mn)", "starting_structure": "a calculated one from the Alexandria database"}, "values": {"mean_charges_e": {"Mg": 1.75, "Cd": 1.25, "Mn": 1.48, "Cl": -0.75}, "mean_basin_volumes_Å3": {"Mg": 5.6, "Cd": 15.9, "Mn": 11.5, "Cl": 29.6}}, "ground_state": {"method": "r²SCAN+U", "program": "our DFT code", "energy_above_hull_meV_per_atom": 26, "magnetic_order": "antiferromagnetic"}, "run_times": {"this_property": ["Our DFT code, r²SCAN+U single point with Bader charges (36 atoms, 64 k-points, spin-polarised): 2.6 min on 16 vCPUs (Intel Xeon)."]}}